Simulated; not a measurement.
{"formula": "Na3Ca3AlSb4", "space_group": "P6_3mc", "property": "lattice thermal conductivity", "of": {"temperature_K": 300}, "method": {"name": "the phonons' Boltzmann equation with three-phonon, four-phonon and isotope scattering, and wave-like tunnelling between branches, on forces from r²SCAN+rVV10", "program": "The DFT code, phono3py 4.13 and FourPhonon 1.3, with our own scripts for the force constants", "known_error": "In our test of r²SCAN near 300 K on 7 crystals with such strongly damped phonons, it was typically a factor of 1.4 from the measured value, and mostly too low."}, "notes": ["The conductivity is a mean over directions, for the perfect lattice as it is at 0 K, whether or not that survives to this temperature.", "The force constants were fitted to the forces in 64 randomly displaced supercells, with Born charges found by perturbation theory with r²SCAN.", "The strongest bonds set the cubic forces' share, which says little of a loosely held atom.", "The carriers' medians are weighted by the heat that each mode carries, and that of the free path needn't be the product of the other two. These medians follow whichever modes still carry the heat, so more scattering can raise them.", "Branches are counted from the lowest at each wavevector.", "The phonons' mesh has 343 wavevectors, and a listed mode's share of the heat is that of all its equivalent wavevectors together. The modes nearest Γ also stand for the longer waves that the mesh misses, so their shares, and those of the lowest frequencies, depend on the mesh.", "Tunnelling between branches is in the conductivity, and is left out of the shares of the heat and of the medians.", "An element's sites are numbered in the order in which the structure lists them.", "Wavevectors q are in the reciprocal axes of the conventional cell.", "The values leave out spin–orbit coupling.", "The remaining notes are on the crystal's structure and ground state.", "Without spin–orbit coupling, a narrow gap in r²SCAN+rVV10 of a compound of Sb, Te, Hg or Tl can be too wide as well as too narrow."], "caution": "Some of these results are doubtful; see the notes after them.", "values": {"conductivity_W_per_m_K": 0.96, "conductivity_by_axis_W_per_m_K": {"a": 0.92, "b": 0.92, "c": 1.0}, "isotopically_pure_conductivity_W_per_m_K": 0.96, "conductivity_in_100_nm_grains_W_per_m_K": 0.72, "conductivity_by_axis_within_one_100_nm_grain_W_per_m_K": {"a": 0.7, "b": 0.7, "c": 0.75}, "frequency_below_which_heat_is_carried_in_100_nm_grains_cm-1": {"50%": 32, "90%": 104}, "percent_of_heat_by_the_lowest_three_branches_in_100_nm_grains": 69, "lattice_thermal_diffusivity_mm2_per_s": 0.72, "isochoric_heat_capacity_MJ_per_m3_K": 1.33, "heat_carriers": {"median_free_path_nm": 33, "median_speed_km_per_s": 2.0, "median_lifetime_ps": 13, "percent_of_heat_capacity_that_carries_half_the_heat": 0.39}, "frequency_below_which_heat_is_carried_cm-1": {"50%": 27, "90%": 79}, "percent_of_heat_by_frequency_cm-1": {"0 to 20": 25, "20 to 40": 47, "40 to 60": 13, "60 to 80": 6, "80 to 100": 2, "100 to 120": 1, "120 to 140": 2, "140 to 160": 2, "over 160": 3}, "percent_of_heat_by_branch": {"1": 22, "2": 25, "3": 31, "4": 2, "5": 2, "6": 1, "7 to 66": 16}, "modes_that_carry_the_most_heat": [{"branch": 3, "at": "q = (1/7, 0, 0)", "equivalent_wavevectors": 6, "frequency_cm-1": 23, "speed_km_per_s": 4.0, "lifetime_ps": 25, "percent_of_heat": 9.1}, {"branch": 2, "at": "q = (1/7, 0, 1/7)", "equivalent_wavevectors": 12, "frequency_cm-1": 20, "speed_km_per_s": 2.2, "lifetime_ps": 33, "percent_of_heat": 7.6}, {"branch": 3, "at": "q = (1/7, 0, 1/7)", "equivalent_wavevectors": 12, "frequency_cm-1": 31, "speed_km_per_s": 3.4, "lifetime_ps": 14, "percent_of_heat": 7.3}, {"branch": 3, "at": "q = (0, 0, 1/7)", "equivalent_wavevectors": 2, "frequency_cm-1": 25, "speed_km_per_s": 3.8, "lifetime_ps": 44, "percent_of_heat": 6.6}, {"branch": 1, "at": "q = (1/7, 0, 0)", "equivalent_wavevectors": 6, "frequency_cm-1": 12, "speed_km_per_s": 2.0, "lifetime_ps": 58, "percent_of_heat": 5.7}, {"branch": 1, "at": "q = (1/7, 0, 1/7)", "equivalent_wavevectors": 12, "frequency_cm-1": 18, "speed_km_per_s": 2.0, "lifetime_ps": 20, "percent_of_heat": 3.8}, {"branch": 2, "at": "q = (1/7, 0, 0)", "equivalent_wavevectors": 6, "frequency_cm-1": 13, "speed_km_per_s": 2.2, "lifetime_ps": 29, "percent_of_heat": 3.4}, {"branch": 1, "at": "q = (1/7, 1/7, 1/7)", "equivalent_wavevectors": 12, "frequency_cm-1": 25, "speed_km_per_s": 1.9, "lifetime_ps": 17, "percent_of_heat": 2.3}], "heat_capacity_weighted_anharmonic_linewidth_percent_of_frequency": 4.0, "cubic_forces_at_classical_thermal_displacements_percent_of_harmonic": 22, "four_phonon_percent_of_heat_carrying_phonons_scattering": 8, "tunnelling_percent_of_conductivity": 19}, "structure": {"cell": {"a": 9.974, "c": 7.578}, "sites": [["Na", "6c", 0.1409, 0.8591, 0], ["Ca", "6c", 0.4791, 0.5209, 0.3227], ["Al", "2b", "1/3", "2/3", 0.6973], ["Sb", "2b", "1/3", "2/3", 0.0556], ["Sb", "6c", 0.1874, 0.8126, 0.5913]], "relaxed_in": "r²SCAN+rVV10", "starting_structure": "a measured one from the Crystallography Open Database"}, "ground_state": {"method": "r²SCAN+rVV10", "program": "dft", "energy_above_hull_meV_per_atom": 0, "magnetic_order": "none"}, "notes_on_the_results": {"notes": ["The conductivity would be 7% higher without four-phonon scattering, and unchanged in the relaxation-time approximation.", "Our own correction for the longest sound waves, which phono3py's mesh samples poorly, gives 16% of the conductivity.", "The grains' walls are taken to scatter every phonon. The conductivity in grains includes 0.18 W/(m K) of tunnelling, which was calculated again with the walls' scattering added to the modes' widths. The values by axis within one grain include tunnelling.", "Tunnelling isn't calculated again for the mean values without four-phonon scattering and with one isotope of each element, but is held at 0.18 W/(m K).", "By the fitted force constants, the lowest optical mode at Γ is 56 cm⁻¹, moving the atoms mostly perpendicular to c, with 75% of its kinetic energy on Sb (56% on Sb1 and 19% on Sb2) and 15% on Ca; and the lowest mode of the waves that double the cell, at M, is 32 cm⁻¹, moving the atoms mostly along c, with 68% of its kinetic energy on Sb (51% on Sb2 and 18% on Sb1), 16% on Ca and 12% on Na. Under 40 cm⁻¹ the fit can be off by tens of cm⁻¹, and can hide a weak instability. A mode can be low because its atoms are heavy, so these shares needn't show which atom is held most loosely.", "At 300 K its phonons are strongly damped. Heat then also shifts their frequencies, which is left out, and can change the value by a third or more.", "A separate calculation of its harmonic spectrum, by frozen waves, found no imaginary mode at its own wavevectors."]}, "run_times": {"this_property": ["Drawing of randomly displaced supercells: 2 s on 4 vCPUs (AMD EPYC).", "r²SCAN+rVV10 single point, 68 runs: from 10 s (66 atoms, 4 k-points) to 74 s (110 atoms, 4 k-points) on 16 vCPUs, summing to 30 min.", "r²SCAN DFPT permittivity and Born charges with their ground state (22 atoms, 80 k-points, 252-point k-mesh for the density and further k-points of its own for the field's response): 2.2 min on 16 vCPUs (AMD EPYC).", "phono3py and FourPhonon, phonon Boltzmann transport with three-phonon scattering and randomly sampled four-phonon processes, after a fit of force constants to given forces (22 atoms, 343 three-phonon q-points): 2.4 min on 16 vCPUs (AMD EPYC).", "Together these used 9.3 vCPU-hours."]}}